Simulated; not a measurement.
{"title": "Selective deposition: RuO₄ [ruthenium tetroxide] on a layer of the inhibitor BuPO₃H₂ [butylphosphonic acid] on bare Ru(0001)", "layer": {"each_molecule_binds_by": "BuPO₃H₂ → PC₄H₁₀O₃* + ½ H₂", "molecules_in_the_full_cell": 9, "molecules_per_nm2": 5.7, "note": "The layer is taken as given here, whether or not it would form and last at a process's temperature. Its groups differ in their H atoms, and by their shortest bonds the cell has 5 PC₄H₁₀O₃, 2 PC₄H₁₁O₃ and 2 PC₄H₉O₃."}, "notation": "A star marks what is bound to the surface, and an inhibitor's group is written as its formula in square brackets.", "series": [{"series": "Selective deposition: RuO₄ [ruthenium tetroxide] on a layer of BuPO₃H₂ [butylphosphonic acid] on each surface", "what_changes": "the surface"}, {"series": "Selective deposition: each precursor on a layer of BuPO₃H₂ [butylphosphonic acid] on bare Ru(0001)", "what_changes": "the precursor"}, {"series": "Selective deposition: RuO₄ [ruthenium tetroxide] on a layer of each inhibitor on bare Ru(0001)", "what_changes": "the inhibitor"}], "method": {"slab": "The slab was cut from the bulk crystal, with 4 atomic layers. The lowest 2 are held at the bulk's places. Its pattern was then repeated in a wider cell. Learned potentials proposed the layer's packing. For this record DFT relaxed all but the 50 held atoms of the slab's 262 (Ru₁₀₀P₉C₃₆H₉₀O₂₇), in a periodic cell of 13.49 by 13.49 Å at 120° (1.57 nm²) that is 30 Å high. Those atoms and that height are the full layer's.", "dft": "Plane-wave PAW DFT, with a cutoff of 540 eV (around which the plane waves fade out), a 2×2 mesh of k-points shifted from Γ by 0.5 and 0.5 of a step, Gaussian smearing of 0.2 eV and a dipole correction. Each gas is one molecule in a box, at the same cutoff. Structures were converged on r²SCAN+rVV10's own forces, to 0.05 eV/Å, or at worst 0.1, unless a doubt says otherwise, by our optimiser, in which a learned potential only chooses the next point. Each energy is then a single point with a search for lower electronic states, magnetic ones included. The values in optB88-vdW and rev-vdW-DF2 are such single points on r²SCAN+rVV10's structures, and not those methods' own minima or saddles.", "search": "The structures were proposed by the potential PET-MAD (PET-MAD-S 1.6, learned from r²SCAN without spin), with D3(BJ) added. For binding, the whole precursor was dropped on the layer from up to 40 starts, and the lowest were briefly annealed with the layer. A reaction's own start counts as bound too, unless the potential's way in to it has a hump that would hinder it. A lower start behind such a hump is noted, or listed as a reaction if it binds by over 1.8 eV. Each search's energies count from the lowest, in DFT, of a few forms of the layer alone, among them any lower one that it had itself made. These reactions were searched, unless a note says otherwise: the sort that is fastest on the clean face and up to two others, at the roomiest places that the layer leaves, and the likeliest of a few sorts of attack on the inhibitor. For each, the precursor was lowered into the layer from up to 40 starts, held with its bonds half made, and annealed. The lowest structures were climbed to saddles, or scanned along those bonds. Where the top was low, the precursor was also drawn back out by stages, to look for a higher point on its way in. DFT then converged the best path's top and its products, but didn't follow the path between them. A saddle has a negative curvature in DFT along the reacting bonds, and may have soft unstable motions besides. Where none was reached, the top is a structure that springs held, without the springs' energy, which can lie above or below the true saddle. Where the way in has a top too, the values are for the one whose free energy at 500 K is estimated to be higher, and each rate takes whichever is higher by its own method and temperature. A second learned potential also annealed some of the best structures, and its structure is used where DFT found that clearly lower. A lower pose or path, or another reaction altogether, may exist.", "warnings": "The optimiser's points go through the program's interface for dynamics, which can warn of a trajectory's energy whenever the search jumps to an unrelated structure. A real change of electronic state at a given structure shows against its single point, and is then listed as a doubt.", "states": "All of these are r²SCAN+rVV10's, unless a key names another method. An atom's number is its place in the cell, and a bonded neighbour is any atom within about 1.3 times the sum of the covalent radii, which at a saddle can be a mere contact. Energies count from the surface before the step, with any arriving gas far away. Atoms' moments are Hirshfeld's. The dipole is the whole cell's, and is positive where its positive end is on top. The room above a site is the mean distance to the inhibitors' nearest heavy atom from points 1.5, 3 and 4.5 Å above it, each counted up to 6 Å. Positions are those of the precursor and the atoms that hold it, with the vacuum along +z.", "rates": "Rates are by transition-state theory, from each named method's energies on r²SCAN+rVV10's structures, with a value for each temperature. The spread is the range of the methods' logarithms. rev-vdW-DF2 and optB88-vdW are close kin, so their agreement shows little. Gases are ideal, with their translation, rigid rotation, symmetry number and spin. Vibrations from the clean face are r²SCAN+rVV10's harmonic ones for the same sort of state without the inhibitor, so they leave out any entropy that crowding takes. Estimated vibrations come from a rule of ours, which turns a gas's rigid motions into soft vibrations and is fitted to calculated ones, so their prefactors are only typical ones. On 919 calculated states, most of them outside that fit, it misses the free energy's thermal part by 12% on average (about 13-fold in a rate at 280 °C), and by far more with bulky ligands, so it's shifted to match a like calculated state where there is one. Every site is taken to cover 0.2 nm², to match the calculated one, to ignore its neighbours and to trap each molecule that strikes it while it's empty. Desorption follows from that by detailed balance. “At once” marks a constant over kT/h, about 10¹³ s⁻¹, where this theory fails and no spread is given. A reaction's rate is how fast an unreacted site is converted for good, if that were its only reaction. A product can fall back until its by-product leaves, or until a further step uses it up, which is assumed to take a second. Only the time that a site spends unreacted is counted, unless a reaction's note says otherwise, so a rate can exceed that step's. The rate includes the wait for a molecule, so it can't exceed the collisions, and methods that all reach that limit may still differ on the barrier. Tunnelling, other conformers and a weakly bound molecule's free gliding are left out, so the spread isn't the whole error. These are single steps on an ideal face, and not rates of growth. An unbonded top on the way in has a loose molecule's estimate, plus 0.14 eV at 500 K, which is the mean excess of six such tops' own vibrations on oxides."}, "known_errors": ["A second check judged r²SCAN+rVV10's mean errors by pass marks that we fixed beforehand. Its measurements are mostly of small molecules, and its desorptions mostly of weakly bound ones, near 200 K. The 55 free-energy barriers to desorption from metals were 22% off, mostly too high, which passes, but is no better than guessing one value for all (rev-vdW-DF2 was 30% off, mostly too low, and misses). Without Au and Ag r²SCAN+rVV10's error is 32%, which would miss. The 31 on bare oxides and graphite were 18% off, which passes (rev-vdW-DF2 was 29% off, and misses). The 20 prefactors of desorption were 1.5 decades off, mostly too high, which only just passes, but is no better than guessing one value for all. The 16 free-energy barriers to a first reaction on metals were 26% off, mostly too low, which misses (rev-vdW-DF2 was 26% off, mostly too low, and misses). The 14 free-energy barriers to a layer's decomposition on metals were 51% off, mostly too high, which misses, and is no better than guessing one value for all (rev-vdW-DF2 was 50% off, and misses). The worst was four times too high, in a perfect layer that left its fragments no free site, and 3 more layers gave no value. The 10 chances that a precursor reacts at a collision were 4.2 decades off, too high in 8, which misses, and is no better than guessing one value for all (rev-vdW-DF2 was 4.0 decades off, too high in 8, and misses). About half of those references are our estimates from the dose that saturates a face, whereas the calculation is for its best site. The 12 chances that H₂ or CH₄ reacts at a collision with a metal were 1.6 decades off, too high in 12, which passes (rev-vdW-DF2 was 1.0 decades off, too high in 10, and passes). The 43 full layers' densities were 27% off, which misses. On metals the outcome was right for 42 of 43 molecules that react on heating, and 18 of 27 that leave whole, which misses. Another 5 of its slowest cases hadn't ended. No rate was checked for a precursor of Mo, Ru or Hf, on a native oxide, or for any precursor on a layer.", "The layer is one packing in a small periodic cell, on an ideal slab, and a missing molecule repeats in every cell. A real layer has a range of gaps, and boundaries and dirt, and can spread aside to make room. A co-reactant can also change it, as by hydrolysing a silane's remaining ligands. So these numbers don't say whether a real film grows. No barrier in a layer has been checked against a measurement.", "Forty cases on layers were searched again, from another seed and with twice the effort. In r²SCAN+rVV10, 76 bound states moved by 0.06 eV on average (5% of the binding), and three were lower by 0.2 to 0.9 eV. 126 reactions' tops moved by 0.15 eV (13% of their mean distance from the gas's level): 12 were lower by 0.2 to 1.3 eV, and 14 higher by 0.2 to 1.0. Both searches share their potentials and their rules for sites, and can miss the same path.", "Outside the rates, energies are electronic ones, extrapolated to no smearing, with no zero-point, thermal or entropy terms and no spin–orbit coupling. They hold for this slab and coverage, and the slab's size wasn't varied for this case.", "These are calculated steps on ideal slabs, and no forecast of whether or where a film grows, even where the methods agree. A rule that we built on such steps called 22 of 50 published cases of selective deposition rightly (44%), where always saying “no selectivity” gets 25."], "on_the_layer_with_one_molecule_missing": {"the_layer_alone": {"room_above_the_roomiest_site_Å": 2.6, "work_function_eV": 2.72, "dipole_e_Å": 2.04}, "binding": {"doubts": ["Some of these results are doubtful; see the notes after them."], "value": {"quantity": "adsorption energy of the whole precursor, which is negative where it binds", "eV": {"r²SCAN+rVV10": -1.42, "optB88-vdW": -1.4, "rev-vdW-DF2": -1.19}, "agreement": "The slab's 3 methods with dispersion agree on the sign, and span 0.23 eV, or 16% of r²SCAN+rVV10's value."}, "held_by": "the charge that it has traded with the surface, with no bond or hydrogen bond, going by distances", "shortest_distances_Å": {"its O to an inhibitor's H": 2.32}, "height_of_its_Ru_above_the_undisturbed_layer's_highest_heavy_atom_Å": -0.3, "bader_charge_of_the_bound_molecule_e": -0.65, "notes_on_the_results": {"doubts": ["The whole precursor binds more strongly once it has entered between the inhibitors, which is listed as a reaction.", "The bound precursor is partly or wholly an ion, with no bond to the face or the layer. Such ions repel, so this binding holds only for about one to a cell, and doesn't show that they would fill the sites. No hybrid checked that transfer of charge, which semilocal functionals tend to overstate.", "The search met a form of the layer that lies 0.59 eV below the one that it was given, and its energies count from that."]}}, "reactions": [{"sort": "scission of its Ru–O bond", "equation": "RuO₄ → RuO₃* + O*"}, {"sort": "the whole precursor's entry between the inhibitors, to bind there", "equation": "RuO₄ → RuO₄*, between the inhibitors"}], "not_searched": ["No further reaction was searched, since in the learned potential the precursor reacts freely with the face itself."], "rates": {"celsius": [150, 250, 350], "gas_pressure_Pa": 10, "log10_collisions_with_a_site_per_second": [4.3, 4.3, 4.2], "the_whole_molecule": {"vibrations": "estimated", "entropy_of_adsorption_J_per_mol_K_at_250_C_and_1_bar": -141, "desorption": {"log10_prefactor_per_second_at_250_C": 15.4, "arrhenius_activation_energy_eV_at_250_C": {"r²SCAN+rVV10": 1.42, "rev-vdW-DF2": 1.19, "optB88-vdW": 1.39}, "log10_rate_constant_per_second": {"rev-vdW-DF2": [1.2, 5.8], "optB88-vdW": [-1.2, 2.0, 4.1]}}, "log10_share_of_sites_taken_if_it_did_not_react": {"r²SCAN+rVV10": [0.0, 0.0, -0.2], "rev-vdW-DF2": [0.0, -0.2, -1.6], "optB88-vdW": [0.0, 0.0, -0.3], "spread": [0.0, 0.2, 1.4]}}, "reactions": [{"equation": "RuO₄ → RuO₃* + O*"}, {"equation": "RuO₄ → RuO₄*, between the inhibitors"}]}}, "run_times": ["annealing of the layer with the learned potential PET-MAD and D3(BJ), 2 runs (244 to 262 atoms): 2,007 to 5,345 s each on 16 vCPUs (AMD EPYC).", "search for the precursor's poses on the layer with the learned potential PET-MAD and D3(BJ), 2 runs (249 to 267 atoms): 1,126 to 2,231 s each on 16 vCPUs (AMD EPYC).", "search for the precursor's reaction in the layer with the learned potential PET-MAD and D3(BJ), 3 runs (249 to 267 atoms): 3,783 to 8,280 s each on 16 vCPUs (AMD EPYC, Intel Xeon).", "r²SCAN+rVV10 relaxation of a molecule in the DFT code, with the learned potential PET-MAD choosing the steps (5 atoms): 27 s on 8 vCPUs (AMD EPYC).", "r²SCAN+rVV10 single point of a molecule in the DFT code, with a search for lower electronic states (5 atoms): 35 s on 8 vCPUs (AMD EPYC).", "r²SCAN+rVV10 relaxation, with the learned potential PET-MAD choosing the steps, 14 runs (244 to 267 atoms): 122 to 2,140 s each on 16 vCPUs (AMD EPYC, Intel Xeon).", "anneals by molecular dynamics, and relaxations with a learned potential, and not DFT, 5 runs (249 to 267 atoms): 139 to 208 s each on one shared H100.", "r²SCAN+rVV10 single point, with a search for lower electronic states, 13 runs (244 to 267 atoms): 2,760 to 8,825 s each on 16 vCPUs (AMD EPYC, Intel Xeon).", "r²SCAN+rVV10 relaxation, with the learned potential PET-MAD choosing the steps, 4 runs (249 to 267 atoms): 808 to 3,779 s each on 32 vCPUs (AMD EPYC, Intel Xeon).", "r²SCAN+rVV10 single point, with a search for lower electronic states, 7 runs (249 to 267 atoms): 882 to 3,076 s each on 32 vCPUs (AMD EPYC, Intel Xeon).", "r²SCAN+rVV10 search for a saddle in the DFT code, with the learned potential PET-MAD choosing the steps, 5 runs (249 to 267 atoms): 888 to 6,084 s each on 16 vCPUs (AMD EPYC, Intel Xeon).", "r²SCAN+rVV10 held relaxation, with the learned potential PET-MAD choosing the steps, 2 runs (249 to 267 atoms): 623 to 2,919 s each on 16 vCPUs (AMD EPYC, Intel Xeon).", "r²SCAN+rVV10 held relaxation, with the learned potential PET-MAD choosing the steps, 3 runs (249 to 267 atoms): 827 to 4,609 s each on 32 vCPUs (AMD EPYC, Intel Xeon).", "r²SCAN+rVV10 search for a saddle in the DFT code, with the learned potential PET-MAD choosing the steps (267 atoms): 2,818 s on 32 vCPUs (Intel Xeon).", "rev-vdW-DF2 single point, with a search for lower electronic states, 4 runs (249 to 267 atoms): 1,445 to 4,803 s each on 16 vCPUs (AMD EPYC, Intel Xeon).", "optB88-vdW single point, with a search for lower electronic states, 4 runs (249 to 267 atoms): 1,729 to 2,207 s each on 16 vCPUs (AMD EPYC, Intel Xeon).", "rev-vdW-DF2 single point of a molecule in the DFT code, with a search for lower electronic states (5 atoms): 14 s on 8 vCPUs (AMD EPYC).", "optB88-vdW single point of a molecule in the DFT code, with a search for lower electronic states (5 atoms): 13 s on 8 vCPUs (AMD EPYC).", "rev-vdW-DF2 single point, with a search for lower electronic states, 9 runs (244 to 267 atoms): 420 to 1,025 s each on 32 vCPUs (AMD EPYC, Intel Xeon).", "optB88-vdW single point, with a search for lower electronic states, 9 runs (244 to 267 atoms): 438 to 1,784 s each on 32 vCPUs (AMD EPYC, Intel Xeon).", "a run of the DFT code that needed more memory, 2 runs (244 atoms): 1,464 to 1,468 s each on 16 vCPUs (AMD EPYC)."]}